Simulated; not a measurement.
{"formula": "Y2MnGa3", "space_group": "P6_3/mmc", "property": "magnetocrystalline anisotropy and orbital moments", "method": {"name": "r²SCAN with spin–orbit coupling, in the projected form, by second variation, summed by tetrahedra", "program": "dft", "known_error": "On 20 ferromagnetic metals in our tests, given their measured structures and orders, it had the measured easy direction for 16 and the anisotropy constant within a factor of two for 10, but another order can reverse its sign. r²SCAN has no unique form for spins that can tilt. On 60 random magnets with small cells, in the DFT code but with smearing, older PAW data and coarser k-meshes, the spin–orbit part in its multicollinear form, which we trust less, differed from the projected form's by a median of 21%, and had the other sign for 6. In the projected form, second variation came within 10% of self-consistent runs for 56 of the 58 of those that had both."}, "notes": ["The anisotropy field is 2K/M, the magnetic hardness is √(K/μ₀M²), and the bound on the energy product is for a coercivity as large as that field.", "The anisotropy is for 0 K, and includes the dipolar energy. We haven't tested the orbital moments against measurements.", "The remaining notes are on the crystal's structure and ground state.", "r²SCAN can give a metal moments that are too large, or that the real one lacks, and can choose the wrong order."], "values": {"anisotropy_constant_MJ_per_m3": 0.14, "anisotropy_energy_meV_per_magnetic_atom": 0.1, "easy_axis": "c", "direction_is_clear_of_the_k_point_error": true, "anisotropy_field_T": 1.0, "magnetic_hardness_parameter": 1.2, "bound_on_the_energy_product_kJ_per_m3": 24, "spin_magnetisation_T": 0.35, "orbital_moments_μB": {"spins along c": {"Y": -0.003, "Mn": 0.004}, "spins along a": {"Y": -0.002, "Mn": 0.011}}}, "structure": {"cell": {"a": 5.596, "c": 8.588}, "sites": [["Y", "4f", "1/3", "2/3", 0.0589], ["Mn", "2a", 0, 0, 0], ["Ga", "6h", 0.8315, 0.663, 0.25]], "relaxed_in": "r²SCAN", "starting_structure": "a calculated one from the Alexandria database"}, "ground_state": {"method": "r²SCAN", "program": "dft", "energy_above_hull_meV_per_atom": 64, "magnetic_order": "ferromagnetic"}, "notes_on_the_results": {"notes": ["Spin–orbit coupling is added to the collinear state by second variation. In r²SCAN the spin moments within atomic spheres are Y −0.06, Mn 3.74, Ga −0.04 μB.", "The easy axis is c. Spins at right angles to it, along a, cost 0.100 meV per magnetic atom more, so K = 0.138 MJ/m³, to within about 0.006 from the k-points and how they are summed.", "In meV per magnetic atom, the energy along a less that along c is made of +0.091 from spin–orbit coupling in second variation with smearing, −0.009 from removing the smearing and +0.018 from the dipolar fields between the atoms (without a sample's shape). Half the change in each element's spin–orbit energy is Y +0.017, Mn +0.015, Ga +0.056. That splits what two elements cause together equally between them, and would add up to the first part if second order were exact.", "Orbital moments are means over a site's atoms, projected on orthogonalised (Löwdin) atomic orbitals, in second variation, and positive where parallel to the atom's spin.", "The dipolar part is summed over the spin density of the run without spin–orbit coupling. It leaves out each atom's field on itself, taking an atom to be all the points that lie nearest to it. With touching spheres as the atoms, it would be +0.016 meV per magnetic atom, in place of +0.018.", "In its projected form, r²SCAN sees the spin density only along the direction that is being tested, so a tilt of the spins away from that direction has no exchange field.", "The finest k-mesh has 1,960 points. The directions' energies are summed on it by tetrahedra, which have no smearing but converge more slowly with the k-mesh. The density, the spin and orbital moments and the elements' shares have a Gaussian smearing of 0.1 eV. The PAW data and the cutoff, of 528 eV, are the defaults of the DFT code."]}, "run_times": {"this_property": ["r²SCAN single point (12 atoms, 245 k-points, spin-polarised): 21 s on 4 vCPUs (Intel Xeon).", "NumPy and SciPy, dipolar sum over the spin density: 6 s on 4 vCPUs (Intel Xeon).", "r²SCAN single point with force-theorem magnetic anisotropy, continued from the converged state (12 atoms, 245 k-points, 1,960-point k-mesh for the non-self-consistent bands, spin-polarised): 2.2 min on 4 vCPUs (Intel Xeon).", "Together these used 11 vCPU-minutes."]}}